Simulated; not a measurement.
{"formula": "Cs4GeSiS6", "space_group": "Cm", "property": "Bader charges", "method": {"name": "r²SCAN+rVV10, with Bader's analysis of the density", "program": "our DFT code", "known_error": "In our tests on over 100 crystals, our DFT code's and VASP's mean charges of an element differed by 0.01 e in the median, and by about 0.3 e at most, in perchlorates, where our DFT code's match a calculation with all the electrons."}, "notes": ["Sites are numbered by element in the order of the structure's list, and are given only where an element's atoms differ by 0.05 e or more.", "A Bader charge is not an oxidation state: in a salt it's usually smaller, and in an alloy it also counts how the atoms share the space.", "Our own script averages the atoms' charges, and gives any maximum of the density on a bond between two like atoms of a non-metal or metalloid to those atoms.", "The remaining notes are on the crystal's structure and ground state.", "The gap in r²SCAN+rVV10 is typically 20 to 30% too narrow, by our tests."], "structure": {"cell": {"a": 13.625, "b": 7.14, "c": 9.872, "beta": 124.65}, "sites": [["Cs", "2a", 0, 0, 0], ["Cs", "2a", 0.1582, 0, 0.7144], ["Cs", "2a", 0.3754, 0, 0.5399], ["Cs", "2a", 0.7778, 0, 0.1707], ["Ge", "2a", 0.6909, 0, 0.536], ["Si", "2a", 0.4634, 0, 0.1798], ["S", "2a", 0.2945, 0, 0.1338], ["S", "2a", 0.4687, 0, 0.9739], ["S", "2a", 0.6854, 0, 0.7499], ["S", "2a", 0.8651, 0, 0.5794], ["S", "4b", 0.0721, 0.2699, 0.3511]], "relaxed_in": "r²SCAN+rVV10", "starting_structure": "a calculated one from the Open Quantum Materials Database"}, "values": {"mean_charges_e": {"Cs": 0.82, "Ge": 1.41, "Si": 2.66, "S": -1.23}, "charges_of_unlike_sites_e": {"S1": -1.44, "S2": -1.43, "S3": -1.04, "S4": -1.06, "S5": -1.19}, "mean_basin_volumes_Å3": {"Cs": 38.8, "Ge": 13.3, "Si": 6.1, "S": 36.4}}, "ground_state": {"method": "r²SCAN+rVV10", "program": "our DFT code", "energy_above_hull_meV_per_atom": 1, "magnetic_order": "none"}, "notes_on_the_results": {"notes": ["The remaining notes are on the crystal's structure and ground state.", "The crystal's relaxation began in space group P1 with 12 atoms in the primitive cell, and ended within 0.03 Å of the higher symmetry of space group Cm."]}, "run_times": {"this_property": ["Our DFT code, r²SCAN+rVV10 single point with Bader charges (12 atoms, 120 k-points): 32 s on 16 vCPUs (Intel Xeon)."]}}